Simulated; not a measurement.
{"formula": "Cs2AgMoCl6", "space_group": "R-3m", "property": "magnetic ordering temperature, exchange couplings and magnons", "method": {"name": "r²SCAN+U+rVV10 (U = 2.7 eV on Mo) fit to collinear orders' energies, with a classical Monte Carlo", "program": "The DFT code and UppASD 6.0.2", "known_error": "On oxides and fluorides with a U it was mostly too low, and came within a quarter of the measured ordering temperature for 7 of 9 in our first test but only 1 of 11 in a second, where it gave 0.1 to 2 times the measured one, and it was far too high for a ferromagnetic iodide."}, "notes": ["These values belong to the calculated collinear order, which may well not be the real one, and another order would have others.", "The couplings are from the energies of collinear orders, with the relaxed crystal held. 9 runs were made, in cells of up to 40 atoms. The k-meshes have 10 to 25 points.", "The model leaves out anisotropy, which can hold a collinear order against a small gain.", "The Curie–Weiss temperature is much rougher than an ordering temperature, and can have the wrong sign where couplings compete.", "A coupling's neighbours are the number of such pairs that an atom of its first site has, on average.", "With the same couplings, quantum spins S would have mean-field and Curie–Weiss temperatures (S + 1)/S times as large as these classical ones.", "With a U the couplings and magnons may still be too strong. Classical spins order too low, which can hide that in the temperature.", "An element's sites are numbered as they come in the structure.", "The remaining notes are on the crystal's structure and ground state.", "r²SCAN+U+rVV10 can choose the wrong magnetic order, or give one to a crystal that really has none."], "caution": "Some of these results are doubtful; see the notes after them.", "structure": {"cell": {"a": 7.293, "c": 36.751}, "sites": [["Cs", "6c", 0, 0, 0.1245], ["Cs", "6c", 0, 0, 0.2901], ["Ag", "6c", 0, 0, 0.4122], ["Mo", "3a", 0, 0, 0], ["Mo", "3b", 0, 0, 0.5], ["Cl", "18h", 0.1592, 0.8408, 0.039], ["Cl", "18h", 0.1621, 0.8379, 0.4615]], "relaxed_in": "r²SCAN+U+rVV10 (U = 2.7 eV on Mo)", "starting_structure": "a calculated one from the Alexandria database"}, "values": {"neel_temperature_K": null, "mean_field_temperature_K": null, "curie_weiss_temperature_K": -4.3, "model_keeps_the_order": false, "magnon_bandwidth_meV": null, "mean_spins_with_what_they_induce_μB": {"Mo1": 3.0, "Mo2": 3.0}, "chief_couplings": [{"pair": "Mo1–Mo1", "distance_Å": 7.29, "neighbours": 6, "spins": "67% opposed", "J_meV": -0.33}, {"pair": "Mo2–Mo2", "distance_Å": 7.29, "neighbours": 6, "spins": "67% opposed", "J_meV": -0.24}, {"pair": "Mo1–Mo2", "distance_Å": 7.43, "neighbours": 6, "spins": "33% opposed", "J_meV": 0.1}]}, "ground_state": {"method": "r²SCAN+U+rVV10", "program": "dft", "energy_above_hull_meV_per_atom": 0, "magnetic_order": "antiferromagnetic"}, "notes_on_the_results": {"notes": ["They are fitted to E = −Σ J e·e over pairs of unit vectors, so a positive J favours parallel spins. There are 3 couplings, out to 7.4 Å, which take in those of longer bonds. The fit misses the energies by 0.00 meV per spin, where those energies span 1.5 meV per spin.", "All of one atom's couplings add up to: Mo1 +0.85, Mo2 +0.68 meV. In such a sum each counts as positive where it favours this order. In the model, parallel spins lie 0.93 meV per spin above this order, with the structure held.", "Cooled in UppASD, the model ends in a spiral or canted state, 0.06 meV per spin below this order. That gain is 13.0% of the cooled state's energy. In that state the Mo1–Mo1 pairs at 7.29 Å that are parallel in this order have a mean cosine of −0.22, and the Mo2–Mo2 pairs at 7.29 Å that are parallel in this order have a mean cosine of −0.22.", "In a classical Monte Carlo (UppASD) the cooled state orders at 1.2 K, against 3.8 K in mean field. Since that state isn't the collinear order that was calculated, neither of its temperatures is given as a value. In two directions or three the order has next to no stiffness against a slow twist, since its couplings are weak there, or cancel. The Monte Carlo's figure then rests on what little holds the order together, and on the shape of the sample that was simulated, so it isn't given as a value. Whether and where the real crystal orders would also depend on quantum fluctuations and on the anisotropy, which is left out.", "The remaining notes are on the crystal's structure and ground state.", "The spins lie 7.3 Å or more apart and hardly couple, so they would be paramagnetic at all but the lowest temperatures.", "The gap in r²SCAN+U+rVV10 may be too narrow, but a U on Mo or W can also open a gap in a crystal that is really a metal."]}, "run_times": {"this_property": ["r²SCAN+U+rVV10 single point, 7 runs (40 atoms, spin-polarised): from 21 s to 36 s (both of those: 10 k-points) on 16 vCPUs (Intel Xeon), summing to 3.2 min.", "r²SCAN+U+rVV10 single point, 2 runs (20 atoms, 25 k-points, spin-polarised): 11 s each on 4 vCPUs (AMD EPYC).", "UppASD, classical Heisenberg Monte Carlo temperature scan with the model's ground state (4 spins and 24 couplings per cell, supercells of some thousands of spins): 29 s on 16 vCPUs (AMD EPYC).", "Together these used 60 vCPU-minutes."]}}